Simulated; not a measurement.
{"formula": "CaRuF6", "space_group": "R-3", "property": "electric field gradients and quadrupole couplings", "method": {"name": "r²SCAN", "program": "dft", "known_error": "In our tests on 74 crystals, none a known magnet or with a U, 83 quadrupole couplings lay typically 10% from the measured ones, but small ones can be far off, and in four salts with nearly degenerate d orbitals Fe's Mössbauer splittings were mostly 1.6 to 3 times too large."}, "notes": ["The gradients are for atoms at rest. Vzz is the tensor's principal value of largest size. A coupling is the size of eQVzz/h, for the isotope's tabulated quadrupole moment Q (Stone, IAEA, INDC(NDS)-0833, 2021).", "The remaining notes are on the crystal's structure and ground state.", "r²SCAN can choose the wrong magnetic order, or give one to a crystal that really has none."], "caution": "The crystal's structure or ground state is in some doubt; see the notes after the results.", "values": {"sites": {"Ca": {"Vzz_1e21_V_per_m2": -1.13, "asymmetry": 0.11, "Vzz_axis": "at 24° to its shortest bond (to F)", "isotope": "43Ca", "quadrupole_coupling_size_MHz": 1.12, "highest_NQR_line_MHz": 0.24}, "Ru": {"Vzz_1e21_V_per_m2": 25.0, "asymmetry": 0.05, "isotope": "101Ru", "quadrupole_coupling_size_MHz": 278, "highest_NQR_line_MHz": 83.5}, "F": {"Vzz_1e21_V_per_m2": 14.2, "asymmetry": 0.28}}}, "structure": {"cell": {"a": 5.289, "c": 14.831}, "sites": [["Ca", "3a", 0, 0, 0], ["Ru", "3b", 0, 0, 0.5], ["F", "18f", -0.0479, 0.3186, 0.9101]], "relaxed_in": "r²SCAN", "starting_structure": "a calculated one from the Open Quantum Materials Database"}, "ground_state": {"method": "r²SCAN", "program": "dft", "energy_above_hull_meV_per_atom": 0, "magnetic_order": "ferromagnetic", "kind_of_order_is_decided_in_this_method": false}, "notes_on_the_results": {"notes": ["The gradients are those of the magnetic state, whose order, uneven filling of the orbitals or slight distortion can give a site a gradient or an asymmetry that the structure's symmetry forbids. Where it makes a site's atoms differ, the largest is given. Vzz runs from +13.5 to +14.2 at F. An NQR line leaves out the hyperfine field of that order, which would split it.", "The remaining notes are on the crystal's structure and ground state.", "The magnetic order is undecided, since the lowest states are too close to rank with confidence.", "A distortion to a lower symmetry strains the crystal by up to 0.8% and shifts atoms by up to 0.03 Å, which is averaged out in the structure that is given.", "Without a U, the gap in r²SCAN of a compound with moments on an open d shell can be several times too narrow.", "The ground state leaves out spin–orbit coupling, which is strong on Ru, and can change or remove the moments, and with them the order and any gap."]}, "run_times": {"this_property": ["r²SCAN single point with electric field gradients (8 atoms, 7×7×7 k-mesh, spin-polarised): 22 s on 16 vCPUs (AMD EPYC)."]}}